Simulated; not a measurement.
{"formula": "Mg4TeSe3", "space_group": "R3m", "property": "point defect", "of": {"defect": "N on Te's site"}, "method": {"name": "HSE06 supercell at one k-point, with the atoms held where r²SCAN+rVV10 left them after a search in PBEsol, and corrected for its size", "program": "VASP 6.6.1, with our DFT code for the band gap and the permittivities, and pydefect 0.10.1 for the correction", "known_error": "Only two deep acceptors' levels were checked, which were 0.06 and 0.13 eV deeper than measured; it binds localised holes less deeply than our study in r²SCAN, by up to 2 eV in the widest gaps."}, "notes": ["Charges from +1 to −1 were calculated, in a supercell of 56 atoms whose images lie 11.3 Å apart. There, at one mean-value k-point, away from Γ, VASP relaxed nine defect structures with PBEsol, and then, with r²SCAN+rVV10, the best at each charge that the defect held. A relaxation stops, often at its first step in the second functional, once it is predicted to gain under 4 meV more in the first or 8 meV in the second, and that gain is counted. One that runs out of steps may have up to 50 meV left. The size correction (after Kumagai and Oba) uses a static permittivity of 6.9.", "Only the nearest neighbours are listed, so longer bonds may be left out.", "The remaining notes are on the crystal's structure and ground state.", "The gap in r²SCAN+rVV10 is typically 20 to 30% too narrow, by our tests.", "With spin–orbit coupling a gap in r²SCAN+rVV10 is usually too narrow, so it needn't be nearer the real one than the gap without."], "caution": "Some of these results are doubtful; see the notes after them.", "values": {"host_band_gap_eV": 2.46, "stable_charges": [0, -1], "further_charges_may_be_stable": true, "transition_levels": [{"charges": "0/-1", "above_valence_band_eV": null, "below_conduction_band_eV": null}]}, "structure": {"cell": {"a": 4.278, "c": 42.023}, "sites": [["Mg", "3a", 0, 0, 0], ["Mg", "3a", 0, 0, 0.2403], ["Mg", "3a", 0, 0, 0.4936], ["Mg", "3a", 0, 0, 0.7467], ["Te", "3a", 0, 0, 0.3065], ["Se", "3a", 0, 0, 0.0611], ["Se", "3a", 0, 0, 0.5547], ["Se", "3a", 0, 0, 0.8078]], "relaxed_in": "r²SCAN+rVV10", "starting_structure": "a calculated one, made by putting other elements into a structure from the Materials Project or the Crystallography Open Database and relaxing it with the learned potential PET-OMat"}, "ground_state": {"method": "r²SCAN+rVV10", "program": "our DFT code", "energy_above_hull_meV_per_atom": 37, "magnetic_order": "none"}, "notes_on_the_results": {"notes": ["VASP then ran HSE06 on three of the defect's structures and on the perfect cell, with the atoms held. Those are the states that were stable in r²SCAN or might become so, and the hybrid hasn't tested any other charge. The valence-band top is the perfect cell's highest level, moved by r²SCAN's step from its k-point to the true top, and the gap of 2.5 eV is HSE06's by our DFT code. These values leave out spin–orbit coupling, which narrows the ground state's gap by 0.27 eV.", "As the Fermi level rises through the gap, the defect's charge goes from 0 to −1. (0/−1) isn't settled: at a charge of 0, the study in r²SCAN, with self-interaction taken out, traps its hole, and the hybrid binds it less than that study does, and by under 0.6 eV if at all, on a structure from that study. It isn't known whether the defect can turn positive.", "Counting from the valence-band top, the study from r²SCAN+rVV10's energies, in the same gap, has (0/−1) at 0.39 eV. That study's energy at a charge of 0 isn't plain r²SCAN's, whose self-interaction tends to spread a carrier. The trapped hole's energy is taken from its orbital, as calculated in the same structure without that carrier.", "At a charge of −1, it has 4 Mg at 2.01 to 2.05 Å, where Te had 4 Mg at 2.72 to 2.78 Å, and 4 Mg atoms have moved 0.7 to 0.8 Å towards the defect's site.", "With self-interaction taken out, the study in r²SCAN traps a hole 0.39 eV from the valence-band top, at a charge of 0. Methods can differ by half an eV or more on such a carrier, even on one structure.", "These further numbers aren't settled. A state at a charge of 0 isn't counted, since a carrier is bound less than in r²SCAN with its self-interaction taken out. If it is counted, then by HSE06's own states, at 0 and −1, (0/−1) lies 0.18 eV above the valence-band top.", "No starting structure put a second hole into the first one's distortion, so a state with two may lie lower than any here, which would deepen its level or add one.", "HSE06 often makes so wide a gap too narrow, by a few tenths of an eV or, in the widest, by over 2 eV, so levels may lie further from one edge or both than is given, and one just inside the true gap may be missed."]}, "run_times": {"this_property": ["Our DFT code, r²SCAN single point, 2 runs (8 atoms): 5 s (49 k-points) and 6 s (196 k-points) on 4 vCPUs (AMD EPYC 9R45).", "Our DFT code, r²SCAN single point with band energies, 3 runs (8 atoms): from 6 s (49 k-points, bands at 8 k-points) to 15 s (49 k-points, bands at 41 k-points) on 4 vCPUs, summing to 30 s.", "Our DFT code, HSE06 single point with band energies (8 atoms, 49 k-points, bands at 1 k-point): 48 s on 16 vCPUs (Intel Xeon).", "Our DFT code, r²SCAN DFPT Γ-point phonons, permittivity and Born charges with their ground state (8 atoms, 100 k-points, further k-points of its own for the field's response): 5 s on one H100 GPU.", "pydefect, finite-size charge corrections, 15 runs: 1 to 3 s each on 4 vCPUs, summing to 34 s.", "Its runs, timed or not, include those on the perfect crystal, and the semilocal search for the defect's structures."]}}